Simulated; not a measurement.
{"formula": "Sc3TiIr4", "space_group": "P4/mmm", "property": "electric field gradients and quadrupole couplings", "method": {"name": "r²SCAN", "program": "dft", "known_error": "These runs use's own PAW data, which differ from the ground state's."}, "notes": ["The gradients are for atoms at rest. Vzz is the tensor's principal value of largest size. A coupling is the size of eQVzz/h, for the isotope's tabulated quadrupole moment Q (Stone, IAEA, INDC(NDS)-0833, 2021). A site's number counts its element's sites in the structure's order.", "Spin–orbit coupling is left out, which can move the gradients at and beside Ir. In our tests it moved some heavy elements' by next to nothing, and Bi's in Bi₂Se₃ by over half."], "caution": "Some of these results are doubtful; see the notes after them.", "values": {"sites": {"Sc1": {"Vzz_1e21_V_per_m2": -2.08, "asymmetry": 0.0, "isotope": "45Sc", "quadrupole_coupling_size_MHz": 11.0, "highest_NQR_line_MHz": 2.37}, "Sc2": {"Vzz_1e21_V_per_m2": -1.26, "asymmetry": 0.0, "isotope": "45Sc", "quadrupole_coupling_size_MHz": 6.72, "highest_NQR_line_MHz": 1.44}, "Ti": {"Vzz_1e21_V_per_m2": 0.07, "asymmetry": 0.0, "isotope": "49Ti", "quadrupole_coupling_size_MHz": 0.438, "highest_NQR_line_MHz": 0.094}, "Ir1": {"Vzz_1e21_V_per_m2": 23.5, "asymmetry": 0.0, "Vzz_axis": "along c", "isotope": "191Ir", "quadrupole_coupling_size_MHz": 464, "highest_NQR_line_MHz": 232}, "Ir2": {"Vzz_1e21_V_per_m2": -0.18, "asymmetry": 0.0, "Vzz_axis": "along c", "isotope": "191Ir", "quadrupole_coupling_size_MHz": 3.46, "highest_NQR_line_MHz": 1.73}}}, "structure": {"cell": {"a": 3.089, "c": 13.592}, "sites": [["Sc", "1a", 0, 0, 0], ["Sc", "2g", 0, 0, 0.2507], ["Ti", "1b", 0, 0, 0.5], ["Ir", "2h", 0.5, 0.5, 0.1274], ["Ir", "2h", 0.5, 0.5, 0.3878]], "relaxed_in": "r²SCAN", "starting_structure": "a calculated one from the Alexandria database"}, "ground_state": {"method": "r²SCAN", "program": "dft", "energy_above_hull_meV_per_atom": 20, "magnetic_order": "none"}, "notes_on_the_results": {"notes": ["At Ir2, a coarser mesh of k-points changes the gradient by 14%.", "By Löwdin's projections in the DFT code, Ir1's d orbitals hold 8.13 electrons, and dxy + dx²−y² − (dxz + dyz)/2 − dz² is −0.10, with z along the axis of Vzz; Ir2's d orbitals hold 8.06 electrons, and dxy + dx²−y² − (dxz + dyz)/2 − dz² is −0.12, with z along the axis of Vzz. These counts move charge from anions to cations, so they compare only between sites with like neighbours, and to about 0.03 electron. A positive imbalance makes Vzz more positive, but uneven p orbitals, which aren't counted, often outweigh it.", "The gradient at Ir1 and Ir2 is less sure than the known error says.", "At Sc1, Sc2 and Ti, a coarser mesh of k-points may change the gradient by up to a quarter, or by 0.04 × 10²¹ V/m² where it is small."]}, "run_times": {"this_property": ["r²SCAN single point with electric field gradients (8 atoms, 2,888 k-points): 78 s on 4 vCPUs (Intel Xeon).", "r²SCAN single point with electric field gradients on a coarser k-mesh as a check (8 atoms, 1,452 k-points): 58 s on 4 vCPUs (Intel Xeon).", "r²SCAN single point (8 atoms, 676 k-points): 22 s on 4 vCPUs (AMD EPYC).", "Together these used 11 vCPU-minutes."]}}